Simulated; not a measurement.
{"formula": "Ge", "space_group": "P6_3/mmc", "property": "effective masses", "method": {"name": "r²SCAN without spin–orbit coupling or phonons, as the bare bands' conductivity masses, averaged over each edge's carriers at 300 K", "program": "The DFT code and BoltzTraP2 26.3.1"}, "notes": ["A carrier's mass is the harmonic mean over directions.", "The distance to the next band is the least at one k-point, among the states within 0.1 eV of the edge.", "Spin–orbit coupling splits a degenerate valence top, and can make the holes' density-of-states mass lighter."], "caution": "Some of these results are doubtful; see the notes after them.", "structure": {"cell": {"a": 4.004, "c": 13.144}, "sites": [["Ge", "4e", 0, 0, 0.0932], ["Ge", "4f", "1/3", "2/3", 0.1559]], "relaxed_in": "r²SCAN", "starting_structure": "a calculated one from the Materials Project"}, "values": {"electron_mass_mₑ": 0.12, "electron_masses_by_direction_mₑ": {"in the ab plane": 0.081, "along c": 1.3}, "electron_density_of_states_mass_mₑ": 0.21, "effective_density_of_conduction_states_at_300_K_per_cm3": 2.5e+18, "conduction_bottom_at": "Γ", "distance_to_the_next_conduction_band_eV": 0.08, "hole_mass_mₑ": 0.36, "hole_masses_by_direction_mₑ": {"in the ab plane": 0.32, "along c": 0.48}, "hole_density_of_states_mass_mₑ": 0.56, "effective_density_of_valence_states_at_300_K_per_cm3": 1.1e+19, "valence_top_at": "Γ", "distance_to_the_next_valence_band_eV": 0.0}, "measured": ["Measured on Ge (Fd-3m): electron mass 0.082 m_e (light electrons (smaller of two masses)).", "Measured on Ge (Fd-3m): electron mass 1.64 m_e (heavy electrons (larger of two masses)).", "Measured on Ge (Fd-3m): hole mass 0.35 m_e (300 K, density-of-states).", "Measured on Ge (Fd-3m): hole mass 0.28 m_e (298 K).", "Measured on Ge (phase not stated): hole mass 0.37 m_e (4 K, density-of-states).", "Measured on Ge (Fd-3m): hole mass 0.36 m_e (single overall value).", "Measured on Ge (Fd-3m): hole mass 0.34 m_e (density-of-states, split-off band included).", "Measured on Ge (Fd-3m): hole mass 0.3 m_e (298 K).", "Measured on Ge (diamond, Fd-3m): hole mass 0.37 m_e (300 K)."], "ground_state": {"method": "r²SCAN", "program": "dft", "energy_above_hull_meV_per_atom": 8, "magnetic_order": "none"}, "notes_on_the_results": {"notes": ["Two bands meet at the valence top.", "The gap of these bands, 0.27 eV, is well under HSE06's with spin–orbit coupling, 0.47, so a light band's mass is probably too light.", "The remaining notes are on the crystal's structure and ground state.", "Another structure of this formula, a measured one (COD 9011999) in space group Fd-3m, lies 7 meV per atom below the crystal.", "In r²SCAN, a gap as narrow as this crystal's is often half the real one, or less."], "on_the_method": {"known_error": "These bands' gap is far from HSE06's, which our tests don't cover, and a light band's mass can then be off by a factor of two or more."}}, "run_times": {"this_property": ["r²SCAN single point with band energies, 5 runs (8 atoms, 192 k-points): from 5 s (bands at 1 k-point) to 38 s (bands at 142 k-points) on 4 vCPUs, summing to 1.8 min.", "r²SCAN single point with band energies, 2 runs (8 atoms, 192 k-points, bands at 320 k-points): 7 to 11 s each on 16 vCPUs (AMD EPYC).", "BoltzTraP2, band interpolation and Boltzmann transport (8 atoms, 7 bands, 327 irreducible k-points): 34 s on 4 vCPUs (AMD EPYC).", "Together these used 14 vCPU-minutes."]}}